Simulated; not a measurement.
{"formula": "Rb2NiCl5", "space_group": "I4mm", "property": "relaxed structure and formation energy", "method": {"name": "r²SCAN+U+rVV10 (U = 2.4 eV on Ni)", "program": "dft", "known_error": "On oxides and halides with a U in our tests, it missed measured formation enthalpies by 0.03 eV per atom and volumes by 2% on average. Its competing phases and elements may have used any of our builds. Put on one zero, their energies agreed within 0.13 meV per atom in nine of ten, but about one magnetic run in fifty ended in another state."}, "notes": ["A learned potential took the relaxation's first steps, and DFT finished it. No distortion of lower symmetry was looked for, except any that an order of spins or orbitals brings, so the crystal may be unstable against one.", "The hull is built from a list of measured and predicted phases of these elements, in the same method. Most of those were relaxed by a learned potential and then loosely by DFT, which in a few left the potential's cell as it was.", "The energies of the metals with a U, and of O₂, F₂ and Cl₂, each have a shift that is fitted to measured formation enthalpies.", "A label such as Cl1 counts that element's sites, in the structure's order.", "The formation energy is relative to bcc Rb, Ni's fitted energy and Cl₂'s fitted energy.", "In our tests on five chlorides and bromides, the gap in r²SCAN with a U was up to 1.5 eV too narrow.", "r²SCAN+U+rVV10 can choose the wrong magnetic order, or give one to a crystal that really has none."], "caution": "Some of these results are doubtful; see the notes after them.", "values": {"formation_energy_eV_per_atom": -1.477, "energy_above_hull_meV_per_atom": 85, "band_gap_eV": 0.53, "gap_is_direct": false, "least_direct_gap_eV": 0.74, "density_g_per_cm3": 2.98, "volume_Å3_per_atom": 28.36, "magnetic_order": "ferromagnetic", "kind_of_order_is_decided_in_this_method": true, "net_moment_μB_per_formula_unit": 1.0, "dimensions_of_bonding": 3, "is_polar": true, "nearest_neighbours_Å": {"Ni–Cl": 2.23, "Rb–Cl": 3.38}, "neighbours": {"Rb": "10 Cl (4 at 3.38, 4 at 3.41 and 2 at 3.52 Å)", "Ni": "5 Cl (4 at 2.23 and 1 at 2.29 Å) [NiCl₅ square pyramid]", "Cl1": "1 Ni at 2.29 Å and 4 Rb at 3.52 Å", "Cl2": "1 Ni at 2.23 Å and 4 Rb (2 at 3.38 and 2 at 3.41 Å)"}, "lowest_mixture_of_other_formulas": [{"formula": "RbNiCl3", "space_group": "P6_3/mmc", "share_of_atoms": 0.625, "formation_energy_eV_per_atom": -1.567, "structure_is_from": "the Materials Project"}, {"formula": "RbCl3", "space_group": "Pnma", "share_of_atoms": 0.25, "formation_energy_eV_per_atom": -1.216, "structure_is_by_analogy": true}, {"formula": "RbCl", "space_group": "Pm-3m", "share_of_atoms": 0.125, "formation_energy_eV_per_atom": -2.226, "structure_is_from": "the Materials Project"}], "energy_above_that_mixture_meV_per_atom": 85}, "structure": {"cell": {"a": 7.018, "c": 9.211}, "sites": [["Rb", "4b", 0, 0.5, 0], ["Ni", "2a", 0, 0, 0.2197], ["Cl", "2a", 0, 0, 0.9706], ["Cl", "8c", 0.2231, 0.2231, 0.2528]], "relaxed_in": "r²SCAN+U+rVV10 (U = 2.4 eV on Ni)", "before_relaxation": {"source": "a calculated one from the Alexandria database", "space_group": "I4mm", "cell": {"a": 7.235, "c": 9.468}, "sites": [["Rb", "4b", 0, 0.5, 0], ["Ni", "2a", 0, 0, 0.2252], ["Cl", "2a", 0, 0, 0.9814], ["Cl", "8c", 0.2158, 0.2158, 0.2535]]}}, "notes_on_the_results": {"notes": ["Another structure of this formula, one from OQMD in space group P4/mmm, lies 14 meV per atom below the crystal. That structure has a formation energy of −1.491 eV per atom and 28.1 Å³ per atom, and is listed with 8 atoms in its primitive cell. On its own mesh of k-points, that structure's gap is 0.5 eV in r²SCAN+U+rVV10 (a full calculation may find another magnetic order, and a gap that differs by about 1 eV).", "The RbCl in the mixture lies 5 meV per atom below its usual form, which is in space group Fm-3m (COD 9009736).", "Occupations of the d shells' natural orbitals, out of 1 for each spin, with U = 2.4 eV on Ni: Ni, majority 1.00 × 3, 0.99, 0.76 and minority 1.00 × 3, 0.38, 0.23.", "The electrons with a U may settle in several states, and this is the lowest that a search found in this cell.", "The band gap is indirect, from Γ to the zone-boundary point k = (0.5, 0.5, 0.5). Both edges of the gap belong to the majority spin. The least direct gap within one spin lies at the zone-boundary point k = (0.5, 0.5, 0). Here k is in the reciprocal axes of the conventional cell."]}, "run_times": {"relaxation_and_ground_state": ["The learned potential PET-OMat, first guess at the structure, which DFT may not use (8 atoms): 9 s on 4 vCPUs (AMD EPYC).", "r²SCAN+U+rVV10 single point, 18 runs: from 9 s (8 atoms, 75 k-points, light settings) to 34 s (16 atoms, 32 k-points, spin-polarised, light settings) on 4 vCPUs (Intel Xeon), summing to 6.5 min.", "r²SCAN+U+rVV10 single point, 5 runs (spin-polarised): from 6 s (16 atoms, 32 k-points, light settings) to 92 s (32 atoms, 64 k-points) on 16 vCPUs, summing to 2.9 min.", "r²SCAN+U+rVV10 search for the lowest filling of the orbitals, 3 runs (8 atoms, spin-polarised, light settings): from 18 s (16 k-points) to 48 s (2×2×2 k-mesh) on 4 vCPUs (Intel Xeon), summing to 96 s.", "r²SCAN+U+rVV10 relaxation (8 atoms, 75 k-points, spin-polarised, 6 steps): 9 s on 16 vCPUs (AMD EPYC).", "r²SCAN+U+rVV10 single point with band energies, 2 runs (8 atoms, 256 k-points, spin-polarised): 9 s (bands at 59 k-points) and 13 s (bands at 10 k-points) on 16 vCPUs.", "Together these used 88 vCPU-minutes."]}}